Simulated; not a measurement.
{"formula": "WSi2", "space_group": "P6_222", "property": "point defect", "of": {"defect": "W vacancy"}, "method": {"name": "HSE06 supercell at one k-point, with the atoms held where r²SCAN left them after a search in PBEsol, and corrected for its size", "program": "VASP 6.6.1, with our DFT code for the band gap and the permittivities, and pydefect 0.10.1 for the correction", "known_error": "This sort of defect wasn't checked systematically, but donors' levels deeper than 0.1 eV were 0.3 eV from measured ones on average, and anion vacancies' 0.5 eV."}, "notes": ["Charges from +2 to −4 were calculated, in a supercell of 72 atoms whose images lie 10.3 Å apart. There, at one mean-value k-point, away from Γ, VASP relaxed twelve defect structures with PBEsol, and then, with r²SCAN, the best at each charge that the defect held. A relaxation stops, often at its first step in the second functional, once it is predicted to gain under 4 meV more in the first or 8 meV in the second, and that gain is counted. One that runs out of steps may have up to 50 meV left. The size correction (after Kumagai and Oba) uses a static permittivity of 48 to 52 by axis.", "The remaining notes are on the crystal's structure and ground state.", "A real form can lie above another if it is made at high pressure or temperature. DFT can also misrank two forms, as r²SCAN puts rutile above anatase, and hcp Co above bcc.", "In an intermetallic compound, boride, carbide or silicide of a transition metal, the gap in r²SCAN can be too wide as well as too narrow."], "structure": {"cell": {"a": 4.58, "c": 6.609}, "sites": [["W", "3c", 0.5, 0, 0], ["Si", "6i", 0.1636, 0.3272, 0]], "relaxed_in": "r²SCAN", "starting_structure": "a calculated one from the Materials Project"}, "values": {"host_band_gap_eV": 0.44}, "ground_state": {"method": "r²SCAN", "program": "our DFT code", "energy_above_hull_meV_per_atom": 72, "magnetic_order": "none"}, "notes_on_the_results": {"notes": ["VASP then ran HSE06 on two of the defect's structures and on the perfect cell, with the atoms held. Those are the states that were stable in r²SCAN or might become so, and the hybrid hasn't tested any other charge. The valence-band top is the perfect cell's highest level, moved by r²SCAN's step from its k-point to the true top, and the gap of 0.4 eV is HSE06's by our DFT code. These values leave out spin–orbit coupling, which narrows the ground state's gap by 0.02 eV.", "As the Fermi level rises through the gap, the defect's charge seems to go from 0 to −1, then −2, then −4. (0/−1) isn't settled: at a charge of 0, a further hole may well be held like the one before it, but this method can't show by how much. (−1/−2) isn't settled: at a charge of −1, its hole might trap itself in so polar a crystal, and no distortion that would trap it was calculated. (−2/−4) isn't settled: at a charge of −3, its hole might trap itself in so polar a crystal, and no distortion that would trap it was calculated. Whatever that state's energy, the charges −2 and −4 cross 0.38 eV above the valence-band top and 0.06 eV below the conduction-band bottom. The charge of −2 may not be stable at all, since the state at a charge of −3 may lie lower. It isn't known whether the defect can turn positive.", "Counting from the valence-band top, the study from r²SCAN's energies, in the same gap, has (0/−1) not settled; (−1/−2) not settled; (−2/−4) unsettled at 0.37 eV. Not all of that study's levels are settled.", "At a charge of −2, its 10 nearest Si (at first 2.58 to 2.67 Å away) move about 0.1 Å inwards. At a charge of −4, its 10 nearest Si (at first 2.58 to 2.67 Å away) move about 0.15 Å inwards.", "The remaining notes are on the crystal's structure and ground state.", "The crystal lies 72 meV per atom above another structure of this formula, a measured one (COD 1532195) in space group I4/mmm."]}, "run_times": {"this_property": ["Our DFT code, r²SCAN single point (9 atoms, 100 k-points): 5 s on 4 vCPUs (AMD EPYC).", "Our DFT code, HSE06 single point with band energies (9 atoms, 144 k-points, bands at 3 k-points): 39 s on 16 vCPUs (AMD EPYC).", "Our DFT code, r²SCAN single point with band energies (9 atoms, 245 k-points, bands at 4 k-points): 7 s on 4 vCPUs (AMD EPYC).", "Our DFT code, r²SCAN DFPT Γ-point phonons, permittivity and Born charges with their ground state (9 atoms, 245 k-points, 700-point k-mesh for the density and further k-points of its own for the field's response): 25 s on 16 vCPUs (AMD EPYC).", "pydefect, finite-size charge corrections, 15 runs: 2 s each on 4 vCPUs, summing to 30 s.", "Its runs, timed or not, include those on the perfect crystal, and the semilocal search for the defect's structures."]}}